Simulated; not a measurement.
{"title": "On α-AlF₃(01-12) with one added AlF₃ unit, one Al atom takes 1 hfac in exchange for the surface's halide", "sort": "ligand exchange", "process": "A model of a step in thermal atomic layer etching. Materials and reagents are varied systematically, so this pair needn't be a known or workable etch.", "surface": "α-AlF₃(01-12) with one added AlF₃ unit. The reacting atom is the added Al. It starts with 5 F as neighbours, of which 1 F is terminal.", "notation": "Each energy is that of its equation's right side less the left, so it's negative where energy is released. What isn't in square brackets is a gas. hfac is hexafluoroacetylacetonate.", "series": [{"series": "On fluorides and fluorinated surfaces, a metal atom takes 1 hfac in exchange for the surface's halide", "what_changes": "the surface", "here": "α-AlF₃(01-12) with one added AlF₃ unit"}, {"series": "On surfaces of AlF₃, a metal atom takes 1 hfac in exchange for the surface's halide", "what_changes": "the face or the site", "here": "α-AlF₃(01-12) with one added AlF₃ unit"}, {"series": "On α-AlF₃(01-12) with one added AlF₃ unit, one Al atom takes 1 of an anionic ligand in exchange for the surface's halide", "what_changes": "the ligand", "here": "hfac"}, {"series": "On α-AlF₃(01-12) with one added AlF₃ unit, one Al atom takes one hfac after another", "what_changes": "their number", "here": 1}], "method": {"slab": "The slab was cut from the crystal, at r²SCAN+rVV10's lattice, as a stoichiometric and nonpolar one whose ending the learned potential PET-MAD chose. Both its sides were relaxed in r²SCAN+rVV10 before its lowest atoms were held. One formula unit was then put on top, in the lowest place that the potential found, as a model of a rough surface. For this record DFT relaxed all but the 56 held atoms of the slab's 196 (Al₄₉F₁₄₇), in a periodic cell of 13.87 by 13.87 Å at 88° (1.92 nm²) that is 32.5 Å high.", "dft": "Plane-wave PAW DFT in our DFT code, with a cutoff of 570 eV (around which the plane waves fade out), the Γ point alone, Gaussian smearing of 0.02 eV and a dipole correction. Each gas is one molecule in a box, at the same cutoff. Structures were converged on r²SCAN+rVV10's own forces, to 0.03 eV/Å unless a doubt says otherwise, by our optimiser, in which a learned potential only chooses the next point. Each energy is then a single point with a search for lower electronic states, magnetic ones included. The values in HSE06-D3(BJ), rev-vdW-DF2, RPBE and ωB97M-V are such single points on r²SCAN+rVV10's structures, and not those methods' own minima or saddles. RPBE has no dispersion term, so can put a state that dispersion binds, as it does a large adsorbed molecule, far too high.", "search": "Each changed surface was searched with the potential PET-MAD-S 1.6, learned from r²SCAN without spin, with D3(BJ) added, in 288 to 480 relaxations from random starts, short hot dynamics, ligands placed anew and hops of anions. Only forms in which every ligand is whole and bonded to the reacting atom, and no other metal atom has moved by over 1.6 Å, were counted. Those counts include a deeper search, from new starts and with more moves of anions, for the surface without its Al atom and 3 F. The vacancy was also searched without the limit on moves, which gained 0.1 eV at most. Molecules' shapes and spins were searched with the learned potential OrbMol-v2. DFT relaxed the lowest one or few of each, and its own lowest is given. A lower form may exist.", "crystal": "The bulk crystal is AlF₃ in the space group R-3c, relaxed in r²SCAN+rVV10, with a 5×5×5 mesh of k-points."}, "known_errors": ["This sort missed our check against the temperatures at which chlorosilanes and TiCl₄ begin to etch fluoride powders, which tests only an order. Over 17 cases, the energy of an atom's whole removal from one flat face in r²SCAN+rVV10 put 28 of 38 like pairs (74%) in the measured order, where the mark was 75% and chance gives 50%. Those cases rest on seven slabs, and no other ligand or sort of surface was tested.", "A search with twice the effort and another seed led DFT to a form of one of the changed surfaces over 0.1 eV lower in 11 of 46 repeated cases (by up to 1.33 eV). Those repeats were made without any deeper search. On halides, slabs with 1.5 to 2.1 times the atoms changed 12 cases' energies by 0.076 eV on average (2.1% of their mean size), and by at most 0.22. VASP, on the same structures and where it found the same total moments, changed 26 cases' energies by 0.035 eV on average (1.3% of their mean size), and by at most 0.18. A finer k-mesh changed 24 cases' energies by 0.007 eV on average (0.2% of their mean size), and by at most 0.08.", "With two or more ligands on the atom, one search alone can miss a far lower form. ", "Molecules and crystals passed our check of the changes between like cases, against measured or tabulated enthalpies, which include the vibrations that these energies lack. r²SCAN+rVV10's mean errors, with their shares of the enthalpies' mean size, were 0.17 eV (5%) for 19 sublimations of halides, 0.10 eV (9%) for 13 gaseous dimers and adducts, 0.31 eV (33%) for 9 gas reactions that each exchange two to four F for Cl (half of it from InF₃ alone) and 0.33 eV (35%) for 4 reactions that form gaseous acetylacetonates. In the first two groups its values mostly lie above the enthalpies. On r²SCAN+rVV10's structures the four shares were 4, 8, 50 and 52% in HSE06-D3(BJ); 11, 10, 39 and 46% in rev-vdW-DF2; 43, 42, 41 and 53% in RPBE; 4, 5, 35 and 24% in ωB97M-V.", "Energies are electronic ones, extrapolated to no smearing, with no zero-point, thermal or entropy terms and no spin–orbit coupling. They hold for this slab and coverage, and the slab's size wasn't varied for this case.", "These are differences between minima. No barrier was calculated, nor any decomposition of the ligands, and each gas is the one written molecule, though some would condense or form larger ones."], "values": [{"quantity": "energy to take up the last ligand from its acid", "definition": "[the starting surface] + Hhfac → [the surface with 1 hfac on its Al atom and 1 F fewer] + HF", "eV": {"r²SCAN+rVV10": -0.66, "HSE06-D3(BJ)": -0.37, "rev-vdW-DF2": -0.42, "RPBE": 0.69, "ωB97M-V": -0.64}, "agreement": "The 4 methods with dispersion agree on the sign, and span 0.29 eV, or 44% of r²SCAN+rVV10's value. RPBE, without dispersion, has the opposite sign to r²SCAN+rVV10."}, {"quantity": "energy for the atom to leave with its ligands", "definition": "[the surface with 1 hfac on its Al atom and 1 F fewer] → [the surface without its Al atom and 3 F] + AlF₂(hfac)", "eV": {"r²SCAN+rVV10": 3.22, "HSE06-D3(BJ)": 2.63, "rev-vdW-DF2": 2.46, "RPBE": 0.47, "ωB97M-V": 3.03}, "agreement": "The 4 methods with dispersion agree on the sign, and span 0.76 eV, or 24% of r²SCAN+rVV10's value. RPBE, without dispersion, has the same sign as r²SCAN+rVV10."}, {"quantity": "energy for the atom to leave as its plain halide", "definition": "[the starting surface] → [the surface without its Al atom and 3 F] + AlF₃", "eV": {"r²SCAN+rVV10": 3.51, "HSE06-D3(BJ)": 3.19, "rev-vdW-DF2": 2.85, "RPBE": 1.82, "ωB97M-V": 3.32}, "agreement": "The 4 methods with dispersion agree on the sign, and span 0.66 eV, or 19% of r²SCAN+rVV10's value. RPBE, without dispersion, has the same sign as r²SCAN+rVV10."}, {"quantity": "energy of the whole removal from this site", "definition": "[the starting surface] + Hhfac → [the surface without its Al atom and 3 F] + AlF₂(hfac) + HF", "eV": {"r²SCAN+rVV10": 2.56, "HSE06-D3(BJ)": 2.26, "rev-vdW-DF2": 2.05, "RPBE": 1.16, "ωB97M-V": 2.39}, "agreement": "The 4 methods with dispersion agree on the sign, and span 0.51 eV, or 20% of r²SCAN+rVV10's value. RPBE, without dispersion, has the same sign as r²SCAN+rVV10."}, {"quantity": "energy of the whole removal from the bulk crystal", "definition": "[one Al atom's share of the bulk crystal] + Hhfac → AlF₂(hfac) + HF", "eV": {"r²SCAN+rVV10": 2.48, "HSE06-D3(BJ)": 2.2, "rev-vdW-DF2": 2.03, "RPBE": 1.16, "ωB97M-V": 2.32}, "agreement": "The 4 methods with dispersion agree on the sign, and span 0.45 eV, or 18% of r²SCAN+rVV10's value. RPBE, without dispersion, has the same sign as r²SCAN+rVV10."}], "notes": ["In the search for the surface with 1 hfac on its Al atom and 1 F fewer, the learned potential met a form 0.34 eV below its own lowest, in which a ligand was no longer bonded to the reacting atom, and which DFT didn't calculate. That form was passed over, so the state may be metastable."], "states": {"about": "All of these are r²SCAN+rVV10's, unless a key names another method. An atom's number is its place in the cell, and a bonded neighbour is any atom within about 1.3 times the sum of the covalent radii. A slab's gap and edges are those of the whole thin slab at its k-points, surface states and underside included, so they aren't the material's own. Where a molecule has no bound empty level, its LUMO is a state of its box. The dipole is the whole cell's, and is positive where its positive end is on top. Numbers differ from state to state. Positions are those of the reacting atom, its ligands and their bonded neighbours, or of the atoms around a vacancy, with the vacuum along +z.", "each": [{"state": "the starting surface", "formula": "Al₄₉F₁₄₇", "bonded_neighbours_Å": {"Al193": "F195 1.63, F181 1.83, F196 1.84, F194 1.84, F183 1.85"}, "bonds_that_tie_it_to_the_surface_Å": {"Al193": [1.83, 1.84, 1.84, 1.85]}, "bader_charges_e": {"Al193": 2.64}, "gap_eV": {"r²SCAN+rVV10": 6.67, "HSE06-D3(BJ)": 8.11}, "band_edges_from_the_vacuum_eV": {"r²SCAN+rVV10": {"highest_filled": -9.94, "lowest_empty": -3.27}, "HSE06-D3(BJ)": {"highest_filled": -11.13, "lowest_empty": -3.02}}, "dipole_e_Å": 0.18, "positions_Å": "F181 3.50 0.83 16.38; F183 1.04 3.36 16.57; Al193 2.30 2.06 16.99; F194 1.07 0.82 16.41; F195 2.34 2.02 18.61; F196 3.59 3.25 16.41"}, {"state": "the surface with 1 hfac on its Al atom and 1 F fewer", "formula": "Al₄₉C₅HO₂F₁₅₂", "other_starts_relaxed_by_dft_lie_higher_by_eV": [0.07, 0.21, 0.4], "bonded_neighbours_Å": {"Al192": "F194 1.62, F193 1.73, F180 1.73, O196 1.76"}, "bonds_that_tie_it_to_the_surface_Å": {"Al192": [1.73, 1.73]}, "ligands'_bonds_to_metal_atoms_Å": ["hfac: O196–Al192 1.76, F206–Al44 2.02, O208–Al45 1.86"], "rise_from_its_starting_place_Å": 0.55, "bader_charges_e": {"Al192": 2.62, "O196": -1.35, "O208": -1.32, "sum over the ligands": -0.86}, "gap_eV": {"r²SCAN+rVV10": 3.33, "HSE06-D3(BJ)": 4.2}, "band_edges_from_the_vacuum_eV": {"r²SCAN+rVV10": {"highest_filled": -8.54, "lowest_empty": -5.21}, "HSE06-D3(BJ)": {"highest_filled": -9.1, "lowest_empty": -4.9}}, "dipole_e_Å": 1.2, "positions_Å": "Al44 0.66 7.37 14.60; Al45 0.57 3.86 14.85; F180 3.60 0.60 16.46; Al192 2.25 0.60 17.53; F193 0.98 0.15 16.46; F194 2.36 -0.38 18.82; O196 1.96 2.32 17.78; C197 2.61 3.29 18.27; C198 3.81 2.95 19.16; F199 3.35 2.82 20.42; F200 4.33 1.77 18.79; F201 4.75 3.87 19.15; C202 2.18 4.61 18.21; C203 1.08 5.01 17.48; C204 0.61 6.46 17.70; F205 -0.69 6.57 17.73; F206 1.07 7.20 16.57; F207 1.15 7.07 18.73; O208 0.40 4.37 16.63; H209 2.73 5.34 18.79"}, {"state": "Hhfac", "formula": "C₅H₂O₂F₆", "bonded_neighbours_Å": {"H1": "O14 1.01"}, "bader_charges_e": {"H1": 0.65, "O14": -1.16}}, {"state": "HF", "formula": "HF", "bonded_neighbours_Å": {"H1": "F2 0.92"}, "bader_charges_e": {"H1": 0.72, "F2": -0.72}}, {"state": "the surface without its Al atom and 3 F", "formula": "Al₄₈F₁₄₄", "bonded_neighbours_Å": {"F180": "Al35 1.66", "F192": "Al45 1.66", "Al45": "F192 1.66, F173 1.84, F169 1.84, F182 1.85, F174 1.86, F168 1.90", "Al34": "F150 1.73, F173 1.76, F149 1.76, F148 1.76, F152 1.76", "Al47": "F146 1.73, F65 1.75, F169 1.76, F145 1.76, F175 1.76", "F182": "Al16 1.76, Al45 1.85", "Al16": "F101 1.73, F102 1.75, F100 1.76, F182 1.76, F103 1.76"}, "gap_eV": {"r²SCAN+rVV10": 6.76, "HSE06-D3(BJ)": 8.2}, "dipole_e_Å": 0.0, "positions_Å": "Al16 -2.95 3.88 14.53; Al34 3.98 3.88 14.53; Al45 0.55 3.86 14.92; Al47 0.38 0.41 14.53; F180 3.59 0.81 16.50; F182 -1.21 4.09 14.41; F192 0.24 4.27 16.49"}, {"state": "AlF₂(hfac)", "formula": "AlC₅HO₂F₈", "bonded_neighbours_Å": {"Al1": "F2 1.64, F3 1.64, O16 1.82, O4 1.82"}, "bader_charges_e": {"Al1": 2.61, "F2": -0.87, "F3": -0.87, "O4": -1.31, "O16": -1.31}, "homo_lumo_gap_eV": {"r²SCAN+rVV10": 3.55, "HSE06-D3(BJ)": 4.41}, "positions_Å": "Al1 7.11 9.56 8.10; F2 6.33 9.22 9.50; F3 6.27 9.94 6.75; O4 8.37 10.83 8.40; C5 9.63 10.67 8.32; C6 10.43 11.94 8.63; F7 11.75 11.74 8.53; F8 10.09 12.91 7.77; F9 10.16 12.36 9.87; C10 10.29 9.49 7.99; C11 9.55 8.34 7.71; C12 10.28 7.04 7.35; F13 11.60 7.19 7.33; F14 9.97 6.09 8.24; F15 9.88 6.63 6.14; O16 8.29 8.24 7.72; H17 11.36 9.47 7.94"}, {"state": "AlF₃", "formula": "AlF₃", "bonded_neighbours_Å": {"Al1": "F4 1.63, F3 1.63, F2 1.63"}, "bader_charges_e": {"Al1": 2.6, "F4": -0.87}}]}, "run_times": ["r²SCAN+rVV10 relaxation in our DFT code, with the learned potential PET-MAD choosing the steps, 7 runs (192 to 209 atoms): 95 to 229 s each on 16 vCPUs (AMD EPYC).", "r²SCAN+rVV10 single point in our DFT code, with a search for lower electronic states, 7 runs (192 to 209 atoms): 101 to 163 s each on 16 vCPUs (AMD EPYC).", "search for low forms with the learned potential PET-MAD and D3(BJ), 5 runs (192 to 209 atoms): 4,066 to 7,557 s each on 16 vCPUs (AMD EPYC).", "search for low forms with the learned potential PET-MAD and D3(BJ) (196 atoms): 4,768 s on 32 vCPUs (AMD EPYC).", "rev-vdW-DF2 single point in our DFT code, with a search for lower electronic states, 4 runs (192 to 209 atoms): 75 to 121 s each on 16 vCPUs (AMD EPYC).", "RPBE single point in our DFT code, with a search for lower electronic states, 4 runs (192 to 209 atoms): 63 to 114 s each on 16 vCPUs (AMD EPYC, Intel Xeon).", "HSE06-D3(BJ) single point in our DFT code, with a search for lower electronic states (196 atoms): 17 s on one H200.", "ωB97M-V single point in our DFT code, with a search for lower electronic states, 2 runs (196 to 209 atoms): 52 to 63 s each on one H200.", "HSE06-D3(BJ) single point in our DFT code, with a search for lower electronic states, 3 runs (192 to 209 atoms): 418 to 870 s each on 16 vCPUs (AMD EPYC).", "a run of our DFT code that needed more memory (209 atoms): 855 s on 16 vCPUs (AMD EPYC).", "search for a molecule's low forms with the learned potential OrbMol-v2, 4 runs (2 to 17 atoms): 16 to 102 s each on 8 vCPUs (AMD EPYC).", "r²SCAN+rVV10 relaxation of a molecule in our DFT code, with the learned potential OrbMol-v2 choosing the steps, 4 runs (2 to 17 atoms): 12 to 27 s each on 16 vCPUs (AMD EPYC).", "r²SCAN+rVV10 single point of a molecule in our DFT code, with a search for lower electronic states, 2 runs (15 to 17 atoms): 29 to 34 s each on 16 vCPUs (AMD EPYC).", "rev-vdW-DF2 single point of a molecule in our DFT code, with a search for lower electronic states, 2 runs (15 to 17 atoms): 20 to 24 s each on 16 vCPUs (AMD EPYC).", "RPBE single point of a molecule in our DFT code, with a search for lower electronic states, 2 runs (15 to 17 atoms): 13 to 14 s each on 16 vCPUs (AMD EPYC).", "HSE06-D3(BJ) single point of a molecule in our DFT code, with a search for lower electronic states, 2 runs (15 to 17 atoms): 11 to 19 s each on one H200.", "ωB97M-V single point of a molecule in our DFT code, with a search for lower electronic states (15 atoms): 22 s on one H200.", "r²SCAN+rVV10 single point of a molecule in our DFT code, with a search for lower electronic states, 2 runs (2 to 4 atoms): 29 to 32 s each on 8 vCPUs (AMD EPYC).", "rev-vdW-DF2 single point of a molecule in our DFT code, with a search for lower electronic states, 2 runs (2 to 4 atoms): 18 s each on 8 vCPUs (AMD EPYC).", "RPBE single point of a molecule in our DFT code, with a search for lower electronic states, 2 runs (2 to 4 atoms): 9 to 10 s each on 8 vCPUs (AMD EPYC).", "HSE06-D3(BJ) single point of a molecule in our DFT code, with a search for lower electronic states, 2 runs (2 to 4 atoms): 19 to 20 s each on 8 vCPUs (AMD EPYC).", "ωB97M-V single point of a molecule in our DFT code, with a search for lower electronic states, 2 runs (2 to 4 atoms): 63 to 66 s each on 8 vCPUs (AMD EPYC).", "ωB97M-V single point in our DFT code, with a search for lower electronic states, 2 runs (192 atoms): 1,727 to 2,219 s each on 16 vCPUs (AMD EPYC).", "ωB97M-V single point of a molecule in our DFT code, with a search for lower electronic states (17 atoms): 25 s on one H100.", "r²SCAN+rVV10 single point of the bulk crystal in our DFT code, with a search for lower electronic states (8 atoms): 4 s on 16 vCPUs (AMD EPYC).", "rev-vdW-DF2 single point of the bulk crystal in our DFT code, with a search for lower electronic states (8 atoms): 4 s on 16 vCPUs (AMD EPYC).", "RPBE single point of the bulk crystal in our DFT code, with a search for lower electronic states (8 atoms): 3 s on 16 vCPUs (AMD EPYC).", "HSE06-D3(BJ) single point of the bulk crystal in our DFT code, with a search for lower electronic states (8 atoms): 42 s on 16 vCPUs (AMD EPYC).", "ωB97M-V single point of the bulk crystal in our DFT code, with a search for lower electronic states (8 atoms): 23 s on one H200."]}